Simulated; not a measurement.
{"formula": "ThRu2SiC", "space_group": "Cmcm", "property": "optical response and colour of a metal", "method": {"name": "r²SCAN", "program": "dft", "known_error": "In our tests on 21 metals, its reflectance near 633 nm missed the measured one by 4 percentage points in the median, but by 19 to 28 in copper, TiN and AuAl₂, and in an earlier test by 38 in VN."}, "notes": ["The spectrum is that of independent particles, without local fields or spin–orbit coupling. The free electrons' damping isn't calculated, but taken as 0.1 eV. The transitions between bands are smeared by 0.1 eV, and their lifetimes, which would smooth peaks and dips, are left out.", "A reflectance is a flat surface's at normal incidence, and the colour is that of its mirror reflection in daylight. They and ε are means over polarisations. The film is free-standing and has that mean ε, and the sunlight is AM1.5G. The sphere is far smaller than the wavelength, and a value for a range is a mean over photon energy. The dip is the lowest clear local minimum from 390 to 750 nm, and its place is only rough.", "The lowest plasmon is taken as the first energy at which ε₁ rises through zero with an ε₂ under 2, or under 5 if that zero is sharp. The strongest peak of energy loss can lie far higher. Over 8 eV ε₁ often grazes zero, so the plasmon can be many eV wide, and another zero could have counted. Its energy hasn't been tested against measurement."], "values": {"unscreened_plasma_energy_of_free_electrons_eV": 3.07, "least_unscreened_plasma_energy_over_polarisations_eV": 2.52, "polarisation_of_plasmon_and_onset": "along c", "lowest_plasmon_eV": 17.09, "interband_onset_eV": null, "reflectance_percent": {"450 nm": 51, "550 nm": 49, "633 nm": 49, "650 nm": 49}, "permittivity_at_633_nm": {"ε1": 5.4, "ε2": 19}, "dip_in_reflectance": {"wavelength_nm": 600, "reflectance_percent": 48}, "interband_ε2": {"0.5 eV": 46, "0.75 eV": 38, "1 eV": 32, "1.25 eV": 27, "1.5 eV": 22, "2 eV": 19, "3 eV": 17, "5 eV": 8.2}, "colour_CIELAB": {"L*": 76, "a*": 0, "b*": -1, "C*": 1}, "sunlight_absorbed_by_an_opaque_piece_percent": 47, "daylight_through_a_10_nm_film_percent": 23, "width_of_hyperbolic_range_eV": 0.0, "absorption_of_a_small_sphere_in_water_um2_per_um3": {"400 to 700 nm": 12, "700 to 1350 nm": 5.3}, "mean_interband_ε2_from_800_to_2500_nm": 32}, "structure": {"cell": {"a": 3.948, "b": 11.183, "c": 7.159}, "sites": [["Th", "4c", 0, 0.4445, 0.25], ["Ru", "8f", 0, 0.1641, 0.056], ["Si", "4c", 0, 0.7258, 0.25], ["C", "4a", 0, 0, 0]], "relaxed_in": "r²SCAN", "starting_structure": "a calculated one from the Alexandria database"}, "ground_state": {"method": "r²SCAN", "program": "dft", "energy_above_hull_meV_per_atom": 0, "magnetic_order": "none"}, "notes_on_the_results": {"notes": ["The free electrons' plasma energy is 3.07 eV (2.7 along a, 2.5 along b and 3.8 along c). The plasmon is given for light polarised along c, where the crystal conducts best. That polarisation's ε₁ first rises through zero at 1.07 eV, but with an ε₂ of 17 that is too damped to count as a plasmon. The lowest zero that is sharp, or has little loss, is the plasmon at 17.09 eV.", "For light polarised along c, the ε₂ of the transitions between bands is already over 1 at 0.3 eV, the lowest energy that is looked at, so no onset is given. A clear window, in which it stays under 1 just above the plasmon, is looked for only where the plasmon lies under 5 eV.", "At 633 nm, by axis, ε is 0.49 + 19i along a, 5.9 + 26i along b and 9.8 + 12i along c. Depending on the polarisation, it reflects 52% along a, 55% along b and 40% along c, a contrast of 15 points.", "The absorption of a small sphere of it in water has no strong, clear peak between 0.5 and 5 eV, but rises to 46 μm² per μm³ by 5 eV. The sphere's plasmon needs ε₁ near −3.5 and a small ε₂.", "From 3.39 eV to 4.65 eV, ε₁ is negative for one polarisation and positive for another, and that is the widest of several such stretches. But to count as hyperbolic it has to be larger in size than ε₂ in both, and no such range is 0.05 eV wide. Within that stretch it comes nearest at 4.23 eV, where ε is 1.6 + 7.8i along a, −1.9 + 9.5i along b and 0.22 + 7.0i along c."]}, "run_times": {"this_property": ["r²SCAN single point with independent-particle optics (10 atoms, 400 k-points, 145 bands, k·p interpolation between the k-points): 2.9 min on 4 vCPUs (Intel Xeon)."]}}